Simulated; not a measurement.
{"formula": "Ca2AgSbS4", "space_group": "Fmm2", "property": "electronic permittivity and Born charges", "method": {"name": "HSE06 perturbation theory, with the ions held, on the structure from r²SCAN", "program": "dft", "known_error": "In our tests of HSE06 on 19 crystals without moments, the electronic permittivity was typically 2% from the measured one, and at worst 35% too low."}, "notes": ["The indices and the reflectance, at normal incidence, hold well below the gap and above the vibrations, and the polarisability is by Clausius and Mossotti's relation. A single permittivity is a mean over directions, and the single index and the reflectance follow from the mean electronic permittivity. The principal indices are listed lowest first, and the birefringence is their spread.", "Tensors have x along a and y in the plane of a and b, and a Born tensor is that of the atom at its site's listed position, with a row for each direction of the field. An element's sites are numbered in the structure's order.", "The structure's stability wasn't tested in HSE06.", "The values leave out spin–orbit coupling.", "The remaining notes are on the crystal's structure and ground state.", "r²SCAN puts Cu's and Ag's filled d levels too high, so such a compound's gap is typically 0.6 to 1.1 eV too narrow, and can close."], "caution": "Some of these results are doubtful; see the notes after them.", "structure": {"cell": {"a": 7.994, "b": 11.362, "c": 8.059}, "sites": [["Ag", "4a", 0, 0, 0], ["Ca", "8b", 0.25, 0.25, 0.2162], ["Sb", "4a", 0, 0, 0.4883], ["S", "8c", 0, 0.2444, 0.4684], ["S", "8d", 0.2283, 0, 0.6943]], "relaxed_in": "r²SCAN", "starting_structure": "a calculated one from the Alexandria database"}, "values": {"electronic_permittivity": 7.42, "refractive_index": 2.72, "principal_refractive_indices": [2.579, 2.753, 2.833], "birefringence": 0.254, "reflectance_below_the_gap": 0.214, "electronic_polarisability_Å3_per_formula_unit": 29.8, "electronic_permittivity_tensor": [[7.58, 0, 0], [0, 8.03, 0], [0, 0, 6.65]], "born_charges_e": [{"site": "Ag", "mean": 1.62, "tensor": [[1.63, 0, 0], [0, 1.97, 0], [0, 0, 1.26]]}, {"site": "Ca", "mean": 2.31, "tensor": [[2.34, -0.38, 0], [-0.05, 2.23, 0], [0, 0, 2.37]]}, {"site": "Sb", "mean": 4.09, "tensor": [[3.62, 0, 0], [0, 5.83, 0], [0, 0, 2.83]]}, {"site": "S1", "mean": -2.68, "tensor": [[-2.03, 0, 0], [0, -3.95, 0.06], [0, 0.26, -2.07]]}, {"site": "S2", "mean": -2.49, "tensor": [[-2.94, 0, -1.26], [0, -2.18, 0], [-0.75, 0, -2.35]]}]}, "ground_state": {"method": "r²SCAN", "program": "dft", "energy_above_hull_meV_per_atom": 13, "magnetic_order": "none"}, "notes_on_the_results": {"notes": ["Where the gap without exact exchange is narrow or closed, as it is here, HSE06's electronic permittivity can be far off."]}, "run_times": {"this_property": ["HSE06 single point (8 atoms, 4×4×4 k-mesh): 19 s on 16 vCPUs (AMD EPYC).", "HSE06 DFPT permittivity and Born charges with their ground state (8 atoms, 4×4×4 k-mesh, 10×10×10 k-mesh for the field's response in a reduced basis, 1,440-point k-mesh for the sum of the electric susceptibility, 3×3×3 k-mesh for the exact exchange in that response): 16 min on 32 vCPUs (Intel Xeon).", "Together these used 8.7 vCPU-hours."]}}